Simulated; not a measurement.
{"formula": "CuAsBr", "space_group": "R-3m", "property": "band gap", "method": {"name": "HSE06, without phonons or spin–orbit coupling, but for the values that name the coupling", "program": "dft", "known_error": "In our tests on 80 compounds of Cu or Ag, HSE06 missed the measured gap by 0.35 eV on average, and was usually too narrow."}, "notes": ["The change that spin–orbit coupling makes to the gap is from HSE06 made self-consistent with it.", "Coordinates of k are in the reciprocal axes of the conventional cell.", "The remaining notes are on the crystal's structure and ground state.", "r²SCAN+rVV10 puts Cu's and Ag's filled d levels too high, so such a compound's gap is typically 1 to 2 eV too narrow, and can close."], "caution": "Some of these results are doubtful; see the notes after them.", "structure": {"cell": {"a": 3.783, "c": 33.184}, "sites": [["Cu", "6c", 0, 0, 0.0786], ["As", "6c", 0, 0, 0.1471], ["Br", "6c", 0, 0, 0.3806]], "relaxed_in": "r²SCAN+rVV10", "starting_structure": "a guess, made by putting other elements into another crystal's structure, and relaxing or resizing it with learned potentials"}, "values": {"band_gap_eV": 0.06, "gap_type": "direct", "valence_top_at": "zone-boundary point k = (0, 0, 1.5)", "conduction_bottom_at": "zone-boundary point k = (0, 0, 1.5)", "least_direct_gap_eV": 0.06, "band_gap_with_spin_orbit_eV": 0.0}, "ground_state": {"method": "r²SCAN+rVV10", "program": "dft", "energy_above_hull_meV_per_atom": 0, "band_gap_eV": 0.0, "magnetic_order": "none"}, "notes_on_the_results": {"notes": ["With the coupling, the bands touch or nearly do, so any gap is under 0.05 eV.", "The real crystal may still have a narrow gap.", "The remaining notes are on the crystal's structure and ground state.", "The crystal's relaxation began in space group C2/m with 6 atoms in the primitive cell, and ended within 0.03 Å of the higher symmetry of space group R-3m."]}, "run_times": {"this_property": ["HSE06 single point with band energies, 3 runs (6 atoms, 98 k-points): from 20 s (bands at 5 k-points) to 29 s (bands at 7 k-points) on 16 vCPUs (AMD EPYC), summing to 71 s.", "HSE06 single point (6 atoms, 98 k-points): 13 s on 16 vCPUs (AMD EPYC).", "r²SCAN+SOC single point with band energies (6 atoms, 200 k-points, with a search for the band edges over many further k-points): 16 s on 16 vCPUs (AMD EPYC).", "HSE06+SOC single point with band energies (6 atoms, 98 k-points, bands at 1 k-point): 83 s on 16 vCPUs (AMD EPYC).", "r²SCAN single point, 2 runs (6 atoms): 7 s (72 k-points) and 25 s (676 k-points) on 4 vCPUs (AMD EPYC).", "r²SCAN single point with band energies, 2 runs (6 atoms, 363 k-points): 11 s (bands at 422 k-points) and 20 s (bands at 1,556 k-points) on 16 vCPUs (AMD EPYC).", "r²SCAN single point with band energies, 2 runs (6 atoms, 363 k-points): 15 s (bands at 28 k-points) and 16 s (bands at 30 k-points) on 4 vCPUs (AMD EPYC).", "Together these used 61 vCPU-minutes."]}}